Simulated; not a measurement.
{"formula": "RhPSe", "space_group": "P2_13", "property": "Bader charges", "method": {"name": "r²SCAN, with Bader's analysis of the density", "program": "our DFT code", "known_error": "In our tests on over 100 crystals, our DFT code's and VASP's mean charges of an element differed by 0.01 e in the median, and by about 0.3 e at most, in perchlorates, where our DFT code's match a calculation with all the electrons."}, "notes": ["A Bader charge is not an oxidation state: in a salt it's usually smaller, and in an alloy it also counts how the atoms share the space.", "Our own script averages the atoms' charges, and gives any maximum of the density on a bond between two like atoms of a non-metal or metalloid to those atoms.", "The remaining notes are on the crystal's structure and ground state.", "A real form can lie above another if it is made at high pressure or temperature. DFT can also misrank two forms, as r²SCAN puts rutile above anatase, and hcp Co above bcc.", "The gap in r²SCAN is typically 20 to 30% too narrow, by our tests."], "structure": {"cell": {"a": 5.827}, "sites": [["Rh", "4a", 0.0138, 0.0138, 0.0138], ["P", "4a", 0.6136, 0.6136, 0.6136], ["Se", "4a", 0.3849, 0.3849, 0.3849]], "relaxed_in": "r²SCAN", "starting_structure": "a calculated one from the Materials Project"}, "values": {"mean_charges_e": {"Rh": 0.15, "P": 0.1, "Se": -0.25}, "mean_basin_volumes_Å3": {"Rh": 15.3, "P": 15.3, "Se": 18.8}}, "ground_state": {"method": "r²SCAN", "program": "our DFT code", "energy_above_hull_meV_per_atom": 20, "magnetic_order": "none"}, "notes_on_the_results": {"notes": ["The remaining notes are on the crystal's structure and ground state.", "The crystal lies 20 meV per atom above another structure of this formula, one from Alexandria in space group Pca2_1."]}, "run_times": {"this_property": ["Our DFT code, r²SCAN single point with Bader charges (12 atoms, 250 k-points): 15 s on 4 vCPUs (AMD EPYC)."]}}